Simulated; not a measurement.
{"formula": "FeTiV4O12", "space_group": "C2", "property": "orbital make-up of the electronic states", "method": {"name": "r²SCAN+U (U = 2.5 eV on Fe, 1.4 eV on Ti and 1 eV on V), with Löwdin's projections of the states", "program": "our DFT code", "known_error": "In our tests on eleven compounds of Cr to Ni, VASP's U, which acts on other orbitals than our DFT code's, gave the d states 1 to 9 points more of the valence edge, in one made the lowest empty state another band's, and moved the d states' centre up by up to 0.4 eV and the anion's p down by up to 0.6 in the five where those were compared, while another choice of orbitals often changes a share by 10 to 60% of itself."}, "notes": ["Our DFT code projects the states on free atoms' orbitals, made orthogonal by Löwdin's method, and our own script averages over energy, so counts and shares are approximate.", "A shell's centre is the mean energy of the middle 80% of its filled states, over all its element's atoms, and its marks are the means around their 10% and 90% points. Its count includes its share of the bonds, so a formally empty shell has one too.", "What a shell has below the lowest energy that is counted, as in the 2s bands of N, O and F, is left out, so its count can be short.", "Energies are from the valence-band top, and states are counted down to −12 eV. A shell may have gaps between its marks, so its centre is a mean and needn't be a level. Weight in a distant band can pull a mark far out, and the centre too.", "The U lowers the filled states of the shell that it acts on and raises the empty ones, so these figures depend on its size.", "The shares of the highest filled and the lowest empty state are means over any states that are degenerate with them. Those within 0.3 eV can differ, since a flatter band nearby can outweigh that state.", "The rest of the states lies in shells that aren't named, such as most elements' outer s, or in no orbital, as between the atoms. Most metals' empty p shells aren't projected on, so their neighbours' counts and shares take in part of that weight.", "The remaining notes are on the crystal's structure and ground state.", "In our tests on oxides, the gap in r²SCAN with a U missed measured ones by 0.5 eV on average, and was about as often too wide as too narrow.", "r²SCAN+U can choose the wrong magnetic order, or give one to a crystal that really has none."], "caution": "The crystal's structure or ground state is in some doubt; see the notes after the results.", "structure": {"cell": {"a": 10.502, "b": 8.936, "c": 5.529, "beta": 108.79}, "sites": [["Fe", "2a", 0, -0.0052, 0], ["Ti", "2b", 0, 0.1675, 0.5], ["V", "4c", 0.2166, 0.6889, 0.0477], ["V", "4c", 0.2191, 0.4819, 0.5706], ["O", "4c", 0.1027, 0.0229, 0.3898], ["O", "4c", 0.1105, 0.165, 0.8641], ["O", "4c", 0.127, 0.3262, 0.468], ["O", "4c", 0.1504, 0.6238, 0.7399], ["O", "4c", 0.1614, 0.5897, 0.2529], ["O", "4c", 0.1823, 0.8766, 0.0723]], "relaxed_in": "r²SCAN+U (U = 2.5 eV on Fe, 1.4 eV on Ti and 1 eV on V)", "starting_structure": "a calculated one from the Alexandria database"}, "values": {"filled_shells": {"Fe 3d": {"electrons_per_atom": 6.1, "centre_eV": -3.38, "lower_mark_eV": -6.1, "upper_mark_eV": -0.3}, "Ti 3d": {"electrons_per_atom": 1.8, "centre_eV": -5.04, "lower_mark_eV": -6.2, "upper_mark_eV": -2.9}, "V 3d": {"electrons_per_atom": 2.9, "centre_eV": -4.47, "lower_mark_eV": -6.0, "upper_mark_eV": -0.9}, "O 2p": {"electrons_per_atom": 4.8, "centre_eV": -4.06, "lower_mark_eV": -5.9, "upper_mark_eV": -2.2}}, "shares_within_0.3_eV_of_the_valence_band_top_percent": {"Fe 3d": 51, "V 3d": 32, "O 2p": 15, "Ti 3d": 1, "the rest": 2}, "shares_within_0.3_eV_of_the_conduction_band_bottom_percent": {"V 3d": 60, "Ti 3d": 26, "O 2p": 11, "the rest": 3}, "shares_of_the_highest_filled_state_percent": {"Fe 3d": 80, "O 2p": 10, "V 3d": 8, "the rest": 2}, "shares_of_the_lowest_empty_state_percent": {"V 3d": 60, "Ti 3d": 30, "O 2p": 7, "the rest": 3}}, "ground_state": {"method": "r²SCAN+U", "program": "our DFT code", "energy_above_hull_meV_per_atom": 62, "magnetic_order": "antiferromagnetic", "kind_of_order_is_decided_in_this_method": false}, "notes_on_the_results": {"notes": ["The remaining notes are on the crystal's structure and ground state.", "The magnetic order is undecided, since the lowest states are too close to rank with confidence.", "The gap depends on the order: in r²SCAN+U and on the same k-points, another state, with a net moment of 6.0 μB per formula unit, has a gap that is 0.12 eV narrower.", "The electrons with a U may settle in several states, and this is the lowest that a search found in this cell."]}, "run_times": {"this_property": ["Our DFT code, r²SCAN+U single point with density of states (36 atoms, 48 k-points, 486-point k-mesh for the density of states, spin-polarised): 9.2 min on 16 vCPUs (AMD EPYC)."]}}